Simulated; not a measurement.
{"formula": "Eu3Ga8", "space_group": "Immm", "property": "optical response and colour of a metal", "method": {"name": "r²SCAN", "program": "dft", "known_error": "In our tests on 21 metals, its reflectance near 633 nm missed the measured one by 4 percentage points in the median, but by 19 to 28 in copper, TiN and AuAl₂, and in an earlier test by 38 in VN."}, "notes": ["The spectrum is that of independent particles, without local fields or spin–orbit coupling. The free electrons' damping isn't calculated, but taken as 0.1 eV. The transitions between bands are smeared by 0.1 eV, and their lifetimes, which would smooth peaks and dips, are left out.", "A reflectance is a flat surface's at normal incidence, and the colour is that of its mirror reflection in daylight. They and ε are means over polarisations. The film is free-standing and has that mean ε, and the sunlight is AM1.5G. The sphere is far smaller than the wavelength, and a value for a range is a mean over photon energy.", "These are the figures of the magnetic order that is given, and can change much with that order. The plasma energy and colour can be far off if the moments are false. r²SCAN misplaces the f levels of Eu, so the transitions from or to them are unreliable.", "The lowest plasmon is taken as the first energy at which ε₁ rises through zero with an ε₂ under 2, or under 5 if that zero is sharp. The strongest peak of energy loss can lie far higher. Over 8 eV ε₁ often grazes zero, so the plasmon can be many eV wide, and another zero could have counted. Its energy hasn't been tested against measurement.", "The remaining notes are on the crystal's structure and ground state.", "r²SCAN puts Eu's filled 4f levels too high, which narrows the gap of a compound of divalent Eu or closes it, and its volume can be 5% too small.", "r²SCAN can choose the wrong magnetic order in a metal."], "caution": "The crystal's structure or ground state is in some doubt; see the notes after the results.", "values": {"unscreened_plasma_energy_of_free_electrons_eV": 3.27, "least_unscreened_plasma_energy_over_polarisations_eV": 1.87, "polarisation_of_plasmon_and_onset": "along a", "lowest_plasmon_eV": 13.04, "interband_onset_eV": null, "reflectance_percent": {"450 nm": 52, "550 nm": 54, "633 nm": 54, "650 nm": 54}, "permittivity_at_633_nm": {"ε1": 3.5, "ε2": 24}, "interband_ε2": {"0.5 eV": 55, "0.75 eV": 41, "1 eV": 25, "1.25 eV": 20, "1.5 eV": 19, "2 eV": 23, "3 eV": 15, "5 eV": 7.3}, "colour_CIELAB": {"L*": 78, "a*": 1, "b*": 1, "C*": 2}, "sunlight_absorbed_by_an_opaque_piece_percent": 45, "daylight_through_a_10_nm_film_percent": 22, "width_of_hyperbolic_range_eV": 0.0, "absorption_of_a_small_sphere_in_water_um2_per_um3": {"400 to 700 nm": 14, "700 to 1350 nm": 6.0}, "mean_interband_ε2_from_800_to_2500_nm": 30}, "structure": {"cell": {"a": 4.295, "b": 4.416, "c": 25.427}, "sites": [["Eu", "2a", 0, 0, 0], ["Eu", "4j", 0.5, 0, 0.1479], ["Ga", "4i", 0, 0, 0.2494], ["Ga", "4i", 0, 0, 0.4514], ["Ga", "4j", 0.5, 0, 0.3074], ["Ga", "4j", 0.5, 0, 0.4049]], "relaxed_in": "r²SCAN", "starting_structure": "a measured one from the Crystallography Open Database"}, "ground_state": {"method": "r²SCAN", "program": "dft", "energy_above_hull_meV_per_atom": 0, "magnetic_order": "ferromagnetic", "kind_of_order_is_decided_in_this_method": false}, "notes_on_the_results": {"notes": ["The free electrons' plasma energy is 3.27 eV (3.9 along a, 3.7 along b and 1.9 along c). The plasmon is given for light polarised along a, where the crystal conducts best. That polarisation's ε₁ first rises through zero at 1.20 eV, but with an ε₂ of 22 that is too damped to count as a plasmon. The lowest zero that is sharp, or has little loss, is the plasmon at 13.04 eV.", "Up to 8 eV, the mean ε₂ of the transitions between bands has a local peak of 24 at 1.9 eV. For light polarised along a, the ε₂ of the transitions between bands is already over 1 at 0.3 eV, the lowest energy that is looked at, so no onset is given. A clear window, in which it stays under 1 just above the plasmon, is looked for only where the plasmon lies under 5 eV.", "At 633 nm, depending on the polarisation, it reflects 56% along a, 54% along b and 53% along c, a contrast of 3 points.", "The absorption of a small sphere of it in water has no strong, clear peak between 0.5 and 5 eV, but rises to 71 μm² per μm³ by 5 eV. The sphere's plasmon needs ε₁ near −3.5 and a small ε₂.", "From 0.31 eV to 1.32 eV, ε₁ is negative for one polarisation and positive for another, and that is the widest of several such stretches. But to count as hyperbolic it has to be larger in size than ε₂ in both, and no such range is 0.05 eV wide. Within that stretch it comes nearest at 1.24 eV, where ε is 0.95 + 22i along a, −2.9 + 15i along b and 4.1 + 24i along c.", "The remaining notes are on the crystal's structure and ground state.", "The magnetic order is undecided, since the lowest states are too close to rank with confidence."]}, "run_times": {"this_property": ["r²SCAN single point with independent-particle optics (11 atoms, 400 k-points, 105 empty bands, spin-polarised): 2.9 h on 16 vCPUs (AMD EPYC)."]}}